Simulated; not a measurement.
{"formula": "LaGa4Al2", "space_group": "Immm", "property": "orbital make-up of the electronic states", "method": {"name": "r²SCAN, with Löwdin's projections of the states", "program": "our DFT code", "known_error": "In our tests on 61 crystals, our DFT code and VASP agreed within 0.05 eV on a centre and 1 point on a share nine times in ten, but another choice of orbitals often changes a share by 10 to 60% of itself, and typically moves a centre by 0.1 eV, or by 0.3 for an early metal's d and 0.7 for a metal's p."}, "notes": ["Our DFT code projects the states on free atoms' orbitals, made orthogonal by Löwdin's method, and our own script averages over energy, so counts and shares are approximate.", "A shell's centre is the mean energy of the middle 80% of its filled states, over all its element's atoms, and its marks are the means around their 10% and 90% points. Its count includes its share of the bonds, so a formally empty shell has one too.", "Energies are from the Fermi level, and states are counted down to −12 eV, or −17 for La 5d, Ga 4s, Ga 4p and Al 3p. A shell may have gaps between its marks, so its centre is a mean and needn't be a level. Weight in a distant band can pull a mark far out, and the centre too.", "Densities of states are of both spins, and are converged to about 5%, except beside narrow peaks and in dips. Those at the Fermi level are averaged over about 0.1 eV, so beside a steep edge they take in its tail.", "The rest of the states lies in shells that aren't named, such as most elements' outer s, or in no orbital, as between the atoms. Most metals' empty p shells aren't projected on, so their neighbours' counts and shares take in part of that weight.", "The d shell of La is wide enough to take in part of the neighbours' states, so its weight in the filled states and at the Fermi level can be too high.", "The f shell of La is empty in the free atom, so its count is mixed in from other states, and its weight in the filled states and at the Fermi level depends much on the projection."], "values": {"filled_shells": {"La 5d": {"electrons_per_atom": 2.3, "centre_eV": -2.59, "lower_mark_eV": -7.4, "upper_mark_eV": -0.5}, "La 4f": {"electrons_per_atom": 0.2, "centre_eV": -2.05, "lower_mark_eV": -5.3, "upper_mark_eV": -0.4}, "Ga 4s": {"electrons_per_atom": 1.0, "centre_eV": -7.12, "lower_mark_eV": -9.9, "upper_mark_eV": -3.0}, "Ga 4p": {"electrons_per_atom": 2.2, "centre_eV": -3.53, "lower_mark_eV": -7.9, "upper_mark_eV": -1.1}, "Al 3p": {"electrons_per_atom": 1.8, "centre_eV": -3.68, "lower_mark_eV": -8.8, "upper_mark_eV": -1.0}}, "states_at_the_fermi_level_per_eV_per_atom": 0.13, "mean_states_per_eV_per_atom_in_ranges_from_the_fermi_level": {"−1.5 to 0 eV": 0.31, "−0.3 to 0 eV": 0.12, "0 to 0.3 eV": 0.2, "0 to 1.5 eV": 0.48}, "shares_at_the_fermi_level_percent": {"Ga 4p": 35, "La 5d": 24, "Al 3p": 18, "Ga 4s": 9, "La 4f": 6, "the rest": 8}, "states_at_the_fermi_level_per_eV_per_atom_of_its_element": {"La 5d": 0.22, "La 4f": 0.055, "Ga 4s": 0.019, "Ga 4p": 0.077, "Al 3p": 0.08}}, "structure": {"cell": {"a": 4.249, "b": 4.285, "c": 15.626}, "sites": [["La", "2a", 0, 0, 0], ["Ga", "4i", 0, 0, 0.4212], ["Ga", "4j", 0.5, 0, 0.3313], ["Al", "4j", 0.5, 0, 0.1726]], "relaxed_in": "r²SCAN", "starting_structure": "a calculated one from the Alexandria database"}, "ground_state": {"method": "r²SCAN", "program": "our DFT code", "energy_above_hull_meV_per_atom": 27, "magnetic_order": "none"}, "notes_on_the_results": {"notes": ["Within 1.5 eV of the Fermi level the density of states, per eV and atom and averaged over about 0.1 eV, is highest (0.81) at the upper end of that range. Within 1.5 eV of the Fermi level it is lowest (0.12) at −0.10 eV."]}, "run_times": {"this_property": ["Our DFT code, r²SCAN single point with density of states (7 atoms, 9×9×9 k-mesh, 16×16×16 k-mesh for the density of states): 26 s on 16 vCPUs (AMD EPYC)."]}}